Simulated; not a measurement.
{"material": "amorphous Ge₃₂Sb₂₇Te₄₁", "family": "selector and phase-change alloys", "design": {"base": "Te", "second": "Ge", "second_percent": 32, "third": "Sb", "third_percent": 27, "fourth": null, "fourth_percent": 0}, "nominal_atomic_percent": {"Ge": 32.0, "Sb": 27.0, "Te": 41.0}, "method": "One cell of this glass, which learned potentials quenched from the melt and DFT then relaxed. One cell's values scatter about the glass's. The melts were cooled under a load, which was chosen to bring six trial glasses near their measured densities. So fast a quench leaves more disorder than a real glass has, and the composition may really crystallise or unmix. VASP then calculated the cells in r²SCAN+rVV10 at one k-point, without spin. A cell counts as relaxed if no force is over 0.15 eV/Å. A learned potential proposes how the ions follow a strain or a field, and directions in which it slides are pinned. That can leave one cell's modulus a fifth too high. The moduli are Voigt's averages, an upper bound. Neighbours are counted within 0.4 Å of the sum of their covalent radii but not across four-membered rings, and their means are over the atoms. The mean bond length averages each kind of bond's median. The formation energy is from the elements' crystals and molecules, whose runs had their own cutoff and k-meshes, with no correction. The electrons' responses are plain r²SCAN's. The spectrum is of independent electrons on a finer mesh, with the empty bands raised by HSE06's shift. Tauc's line is fitted where α is 100,000 to 400,000 per cm. The index is at 1550 nm, from that spectrum alone. The index leaves out the defects' absorption, below the Tauc gap or under 0.25 eV in r²SCAN. A nearly gapless cell's index can be a fifth from the others'.", "check_against_measurements": {"summary": "Against measurements on chalcogenide films and glasses, this method's mean error, and its root-mean-square error in a change, were: density 3% low and 4% (32 cases, and 1 with no value); Young's modulus 14% low and 20% (32 cases); index 7% high and 11% (18 cases); dielectric constant κ 4% high and 24% (8 cases, and 2 with no value); Tauc gap 22% low and 29% (27 cases). Over amorphous materials of all sorts, they were 1% high and 2% for 50 bond lengths, and 1% high and 13% for 53 coordination numbers. Between like materials the Tauc gap did no better than predicting no change. There were too few cases to judge dielectric constant κ. No formation energy or thermal conductivity was compared.", "properties": {"density": {"bar": "met", "least_change_taken_as_resolved": "10%"}, "Young's modulus": {"bar": "missed, with an error in a change of 20%, against a bar of 13% and 44% for predicting no change", "least_change_taken_as_resolved": "22%"}, "refractive index": {"bar": "missed, with an error in a change of 11%, against a bar of 3.5% and 22% for predicting no change", "least_change_taken_as_resolved": "13%"}, "mean bond length": {"bar": "missed, with an error in a change of 2.7% among films, against a bar of 2% and 22% for predicting no change", "least_change_taken_as_resolved": "4%"}, "mean coordination number": {"bar": "missed, with an error in a change of 13% (15% among films), against a bar of 10% and 69% for predicting no change", "least_change_taken_as_resolved": "17%"}}, "failed": {"Tauc gap, between like materials": "an error in a change of 29%, against a bar of 9% and 24% for predicting no change"}}, "atoms_in_the_cell": {"Ge": 33, "Sb": 28, "Te": 42}, "density_g_per_cm3": 5.656, "youngs_modulus_gpa": 29.902, "mean_coordination": 2.913, "mean_bond_length_angstrom": 2.737, "formation_energy_ev_per_atom": 0.077, "refractive_index": 5.084, "tauc_gap_ev": 0.471, "bulk_modulus_gpa": 22.747, "shear_modulus_gpa": 11.672, "hse06_gap_between_levels_at_gamma_ev": 0.766, "failures": ["It gave no response to a field. The electrons didn't reach self-consistency."], "structure_from_the_learned_potential": {"cubic_cell_side_angstrom": 14.753, "positions_angstrom": {"Ge": [[8.642, 0.204, 10.16], [1.58, 10.414, 6.551], [7.647, 11.482, 8.212], [8.7, 5.798, 7.566], [12.682, 8.171, 10.373], [10.997, 3.929, 14.166], [7.705, 12.615, 13.802], [6.746, 4.945, 0.689], [10.78, 11.396, 6.569], [11.629, 13.771, 6.438], [3.872, 4.11, 10.04], [6.745, 6.967, 14.062], [7.71, 12.274, 1.585], [9.501, 9.25, 12.338], [5.323, 8.853, 6.301], [11.264, 10.639, 13.388], [5.64, 12.175, 3.018], [5.117, 9.781, 3.99], [12.479, 10.22, 0.827], [4.689, 0.736, 0.238], [11.048, 6.053, 6.616], [9.184, 14.009, 2.472], [5.547, 12.708, 10.333], [7.7, 3.403, 7.301], [2.256, 1.194, 7.558], [11.605, 13.935, 1.818], [4.815, 7.009, 12.469], [10.601, 0.372, 8.35], [5.092, 1.999, 9.524], [3.96, 6.386, 8.964], [11.518, 4.98, 4.448], [12.681, 1.43, 12.197], [13.335, 8.78, 7.982]], "Sb": [[14.33, 3.362, 13.111], [5.633, 1.681, 2.641], [3.479, 7.289, 1.231], [12.477, 5.542, 12.568], [0.858, 7.835, 6.969], [14.085, 5.209, 3.705], [10.053, 2.693, 4.169], [1.507, 13.4, 0.546], [11.625, 8.59, 5.828], [10.081, 8.733, 9.777], [2.503, 0.644, 11.539], [3.385, 4.75, 12.591], [5.568, 14.364, 4.66], [9.987, 6.585, 2.937], [2.11, 8.216, 9.564], [14.271, 13.579, 6.904], [8.444, 14.346, 5.029], [0.313, 13.583, 11.132], [13.872, 8.071, 3.949], [11.42, 4.193, 10.218], [5.47, 5.264, 3.025], [1.374, 4.653, 5.734], [3.366, 9.011, 13.591], [6.385, 9.258, 0.539], [9.25, 4.188, 1.436], [0.545, 8.115, 13.49], [0.499, 1.521, 3.43], [0.287, 11.976, 4.595]], "Te": [[0.302, 10.376, 0.831], [10.374, 2.762, 7.104], [9.337, 7.01, 13.628], [14.649, 2.258, 6.169], [0.905, 6.21, 11.194], [9.198, 5.971, 10.195], [3.151, 13.713, 9.318], [7.846, 8.377, 7.157], [8.31, 11.52, 5.459], [12.987, 2.919, 0.807], [4.439, 6.369, 6.389], [7.128, 10.404, 12.429], [10.286, 13.068, 13.417], [2.145, 14.0, 3.926], [1.542, 2.93, 9.598], [14.575, 11.205, 8.442], [4.554, 2.484, 6.898], [6.864, 14.087, 8.325], [6.739, 7.899, 3.137], [2.712, 9.142, 3.264], [7.977, 1.109, 1.08], [7.643, 2.782, 9.985], [3.987, 10.59, 7.781], [6.376, 14.407, 12.353], [4.248, 12.498, 0.819], [7.954, 4.825, 4.516], [5.938, 7.588, 10.183], [1.061, 6.039, 0.644], [12.22, 0.406, 4.205], [13.544, 14.05, 13.48], [12.939, 0.914, 9.601], [5.755, 3.22, 13.772], [10.166, 1.868, 12.749], [13.022, 5.512, 8.265], [2.647, 3.402, 3.47], [11.698, 11.492, 2.981], [12.378, 7.652, 1.472], [13.211, 10.54, 11.654], [2.078, 1.467, 0.248], [10.193, 11.871, 9.182], [2.471, 12.538, 12.691], [8.985, 10.035, 1.427]]}}, "structure_relaxed_by_dft": {"cubic_cell_side_angstrom": 14.855, "positions_angstrom": {"Ge": [[8.573, 0.412, 10.376], [1.682, 10.465, 6.631], [7.863, 11.708, 8.317], [8.811, 5.913, 7.523], [12.83, 8.165, 10.287], [11.063, 4.067, 14.199], [7.782, 12.711, 13.847], [6.911, 4.943, 0.698], [10.944, 11.484, 6.639], [11.754, 13.872, 6.602], [3.848, 4.087, 10.146], [6.787, 6.984, 14.187], [7.722, 12.362, 1.529], [9.592, 9.341, 12.397], [5.374, 8.893, 6.383], [11.38, 10.724, 13.466], [5.653, 12.275, 2.992], [5.192, 9.853, 4.068], [12.597, 10.298, 0.796], [4.63, 0.842, 0.238], [11.193, 6.168, 6.598], [9.164, 14.103, 2.476], [5.593, 12.784, 10.295], [7.699, 3.498, 7.312], [2.095, 1.225, 7.643], [11.598, 14.072, 1.814], [4.842, 6.958, 12.616], [10.641, 0.242, 8.596], [5.05, 1.993, 9.556], [3.996, 6.381, 9.065], [11.663, 4.967, 4.477], [12.7, 1.452, 12.237], [13.475, 8.887, 7.893]], "Sb": [[14.382, 3.371, 13.137], [5.63, 1.739, 2.632], [3.528, 7.373, 1.233], [12.594, 5.609, 12.556], [0.961, 7.883, 7.056], [14.253, 5.194, 3.736], [10.186, 2.652, 4.253], [1.502, 13.516, 0.673], [11.842, 8.65, 5.693], [10.227, 8.834, 9.841], [2.428, 0.562, 11.57], [3.426, 4.671, 12.72], [5.535, 14.492, 4.618], [10.183, 6.677, 2.939], [2.16, 8.259, 9.663], [14.425, 13.584, 6.916], [8.405, 14.545, 4.991], [0.194, 13.618, 11.282], [14.066, 8.045, 3.86], [11.462, 4.257, 10.233], [5.656, 5.049, 3.077], [1.359, 4.69, 5.847], [3.352, 8.982, 13.638], [6.427, 9.277, 0.589], [9.445, 4.285, 1.471], [0.554, 8.059, 13.583], [0.404, 1.614, 3.441], [0.207, 11.888, 4.646]], "Te": [[0.31, 10.452, 0.831], [10.309, 2.687, 7.16], [9.347, 7.053, 13.638], [14.609, 2.364, 6.143], [0.976, 6.221, 11.269], [9.28, 6.075, 10.187], [3.169, 13.833, 9.339], [7.85, 8.501, 7.344], [8.45, 11.73, 5.544], [13.077, 3.06, 0.744], [4.468, 6.41, 6.486], [7.217, 10.47, 12.523], [10.375, 13.186, 13.573], [1.93, 13.98, 3.83], [1.458, 2.982, 9.693], [14.748, 11.267, 8.527], [4.408, 2.478, 6.957], [6.975, 14.258, 8.377], [6.746, 7.912, 3.186], [2.771, 9.192, 3.309], [7.979, 1.129, 1.091], [7.554, 2.936, 10.06], [4.094, 10.673, 7.875], [6.419, 14.455, 12.359], [4.161, 12.495, 0.861], [8.105, 4.862, 4.548], [5.961, 7.582, 10.333], [1.167, 6.012, 0.701], [12.32, 0.351, 4.304], [13.617, 14.274, 13.644], [13.055, 0.97, 9.666], [5.82, 3.197, 13.873], [10.195, 1.95, 12.849], [13.113, 5.547, 8.309], [2.652, 3.398, 3.615], [11.789, 11.596, 2.908], [12.536, 7.679, 1.415], [13.384, 10.415, 11.811], [2.001, 1.505, 0.376], [10.429, 12.073, 9.269], [2.432, 12.647, 12.815], [9.005, 10.1, 1.404]]}}, "run_times": ["melt and quench on a learned NEP in LAMMPS, and an anneal on PET-MAD-S 1.6, 6 runs (97 to 103 atoms): 675 to 1,376 s each on 4 vCPUs (AMD EPYC, Intel Xeon).", "r²SCAN+rVV10 relaxation in VASP, 6 runs (97 to 103 atoms): 442 to 2,721 s each on 16 vCPUs (AMD EPYC, Intel Xeon).", "r²SCAN response to a field in VASP (97 atoms): 3,889 s on 16 vCPUs (AMD EPYC).", "r²SCAN+rVV10 force constants in VASP (97 atoms): 601 s on 16 vCPUs (AMD EPYC).", "r²SCAN+rVV10 elastic constants in VASP, 6 runs (97 to 103 atoms): 641 to 1,287 s each on 16 vCPUs (AMD EPYC, Intel Xeon).", "HSE06 levels in VASP, 4 runs (97 to 103 atoms): 133 to 263 s each on 16 vCPUs (AMD EPYC, Intel Xeon).", "r²SCAN optical spectrum in VASP, 4 runs (97 to 103 atoms): 397 to 633 s each on 16 vCPUs (AMD EPYC, Intel Xeon).", "r²SCAN response to a field in VASP, with no result, 3 runs: 52 to 5,113 s each on 16 vCPUs (AMD EPYC, Intel Xeon)."]}